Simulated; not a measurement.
{"formula": "Ti4Ir3Zn", "space_group": "Fmmm", "property": "orbital make-up of the electronic states", "method": {"name": "r²SCAN, with Löwdin's projections of the states", "program": "our DFT code", "known_error": "In our tests on 61 crystals, our DFT code and VASP agreed within 0.05 eV on a centre and 1 point on a share nine times in ten, but another choice of orbitals often changes a share by 10 to 60% of itself, and typically moves a centre by 0.1 eV, or by 0.3 for an early metal's d and 0.7 for a metal's p."}, "notes": ["Our DFT code projects the states on free atoms' orbitals, made orthogonal by Löwdin's method, and our own script averages over energy, so counts and shares are approximate.", "A shell's centre is the mean energy of the middle 80% of its filled states, over all its element's atoms, and its marks are the means around their 10% and 90% points. Its count includes its share of the bonds, so a formally empty shell has one too.", "In our tests against measurement (in arXiv:1505.05245 and arXiv:2007.11150), r²SCAN put the d states of Zn and Cd 1.6 to 3.2 eV too high.", "Energies are from the Fermi level, and states are counted down to −12 eV, or −17 for Ti 3d and Zn 3d. A shell may have gaps between its marks, so its centre is a mean and needn't be a level. Weight in a distant band can pull a mark far out, and the centre too.", "Densities of states are of both spins, and are converged to about 5%, except beside narrow peaks and in dips. Those at the Fermi level are averaged over about 0.1 eV, so beside a steep edge they take in its tail.", "The rest of the states lies in shells that aren't named, such as most elements' outer s, or in no orbital, as between the atoms. Most metals' empty p shells aren't projected on, so their neighbours' counts and shares take in part of that weight.", "These states are calculated without spin–orbit coupling, which would split Ir 5d."], "values": {"filled_shells": {"Ti 3d": {"electrons_per_atom": 2.9, "centre_eV": -2.53, "lower_mark_eV": -5.3, "upper_mark_eV": -0.3}, "Ir 5d": {"electrons_per_atom": 8.0, "centre_eV": -3.71, "lower_mark_eV": -5.3, "upper_mark_eV": -2.0}, "Zn 3d": {"electrons_per_atom": 9.9, "centre_eV": -7.7, "lower_mark_eV": -7.8, "upper_mark_eV": -7.4}}, "states_at_the_fermi_level_per_eV_per_atom": 0.81, "mean_states_per_eV_per_atom_in_ranges_from_the_fermi_level": {"−1.5 to 0 eV": 0.57, "−0.3 to 0 eV": 0.74, "0 to 0.3 eV": 0.95, "0 to 1.5 eV": 1.23}, "shares_at_the_fermi_level_percent": {"Ti 3d": 72, "Ir 5d": 16, "the rest": 12}, "states_at_the_fermi_level_per_eV_per_atom_of_its_element": {"Ti 3d": 1.17, "Ir 5d": 0.35, "Zn 3d": 0.016}}, "structure": {"cell": {"a": 5.899, "b": 6.953, "c": 11.623}, "sites": [["Ti", "16j", 0.25, 0.25, 0.1262], ["Ir", "4a", 0, 0, 0], ["Ir", "8i", 0, 0, 0.2549], ["Zn", "4b", 0, 0, 0.5]], "relaxed_in": "r²SCAN", "starting_structure": "a calculated one from the Alexandria database"}, "ground_state": {"method": "r²SCAN", "program": "our DFT code", "energy_above_hull_meV_per_atom": 37, "magnetic_order": "none"}, "notes_on_the_results": {"notes": ["Within 1.5 eV of the Fermi level the density of states, per eV and atom and averaged over about 0.1 eV, is highest (1.61) at the upper end of that range. Within 1.5 eV of the Fermi level it is lowest (0.44) at −1.40 eV."]}, "run_times": {"this_property": ["Our DFT code, r²SCAN single point with density of states (8 atoms, 9×9×9 k-mesh, 16×16×16 k-mesh for the density of states): 35 s on 16 vCPUs (Intel Xeon)."]}}